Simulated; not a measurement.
{"formula": "Mg3BeAl8O16", "space_group": "P6_3mc", "property": "piezoelectric response", "method": {"name": "r²SCAN, from the Berry phases and stresses of strained cells, the Born charges and the vibrations at Γ, at 0 K", "program": "dft", "known_error": "In our tests of r²SCAN on three crystals like wurtzite, d₃₃ was 2 to 20% from the measured one, and a soft crystal's coefficients, or those whose electrons' and atoms' parts largely cancel, can be much further off."}, "notes": ["The coefficients are the independent ones of one domain, in Voigt's notation, with x along a and y in the plane of a and b. e is for a held strain, and d for a free crystal. Both change sign in the inverted crystal.", "The remaining notes are on the crystal's structure and ground state.", "The gap in r²SCAN is typically 20 to 30% too narrow, by our tests."], "caution": "Some of these results are doubtful; see the notes after them.", "structure": {"cell": {"a": 5.68, "c": 18.323}, "sites": [["Mg", "2a", 0, 0, 0], ["Mg", "2a", 0, 0, 0.2008], ["Mg", "2b", "1/3", "2/3", 0.2665], ["Be", "2b", "1/3", "2/3", 0.0038], ["Al", "2b", "1/3", "2/3", 0.4506], ["Al", "2b", "1/3", "2/3", 0.733], ["Al", "6c", 0.1669, 0.8331, 0.8609], ["Al", "6c", 0.4984, 0.5016, 0.1066], ["O", "2a", 0, 0, 0.3088], ["O", "2b", "1/3", "2/3", 0.1615], ["O", "2b", "1/3", "2/3", 0.5483], ["O", "2b", "1/3", "2/3", 0.9165], ["O", "6c", 0.1618, 0.8382, 0.4175], ["O", "6c", 0.1853, 0.8147, 0.0476], ["O", "6c", 0.1857, 0.8143, 0.6657], ["O", "6c", 0.4807, 0.5193, 0.8003]], "relaxed_in": "r²SCAN", "starting_structure": "a measured one from the Crystallography Open Database"}, "values": {"largest_longitudinal_e_C_per_m2": 0.02, "largest_longitudinal_d_pC_per_N": 0.1, "largest_shear_d_pC_per_N": 0.2, "size_of_hydrostatic_d_pC_per_N": 0.1, "largest_longitudinal_g_mV_m_per_N": 1.5, "largest_thickness_coupling_k2_percent": 0.0, "largest_shear_thickness_coupling_k2_percent": 0.0, "largest_clamped_film_e31f_C_per_m2": 0.06, "largest_harvesting_figure_GPa": 0.05, "e_C_per_m2": {"e15": -0.02, "e31": 0.05, "e33": -0.02}, "d_pC_per_N": {"d15": -0.2, "d31": 0.1, "d33": -0.1}, "elastic_constants_GPa": {"C11": 375, "C12": 137, "C13": 98.4, "C33": 421, "C44": 103}}, "ground_state": {"method": "r²SCAN", "program": "dft", "energy_above_hull_meV_per_atom": 0, "magnetic_order": "none"}, "notes_on_the_results": {"notes": ["The longitudinal e is largest in size along c, at −0.02 C/m². Of that, −0.01 comes from the electrons with the atoms held, and −0.01 from the atoms' shifts.", "A plate's most nearly longitudinal thickness vibration has a coupling k² of under 0.1%, however the plate is cut. A shear thickness vibration's k² is under 0.1% in any cut.", "In a film that its substrate holds in the plane, the transverse coefficient e₃₁,f, which is the charge on its faces for a stretch in the plane, is up to 0.06 C/m² in size, with the film's normal along c. With that normal, e₃₁,f is +0.06 C/m² for any stretch in the plane. Of the +0.06, 0.00 comes from the electrons with the atoms held, and +0.06 from the atoms' shifts, to which the vibration at 322 cm⁻¹ (65% Mg, 22% O and 12% Al, by kinetic energy) gives +0.11. The harvesting figure e₃₁,f²/ε is under 0.1 GPa.", "In size, the largest longitudinal d is 0.1 pC/N, along c. The largest voltage coefficient g of a plate with electrodes on its faces, which is d over the free crystal's permittivity, both along its normal, is 1.5 mV m/N, along c. The largest shear coefficient of any cut is 0.2 pC/N in size, with the field along any direction normal to c, and the shear in a plane that contains the field. The hydrostatic coefficient, which is the polarisation that an equal pressure on all sides gives, is 0.1 pC/N in size. For a field along the polar axis, in whichever sense gives the larger result, the least of the three principal strain coefficients is −0.1 pC/N. That is no further from zero than its error of 0.8 pC/N, so its sign isn't settled.", "No total e here reaches 0.1 C/m², and two programs' values can differ by 0.02 C/m², so e and the figures that follow from it are rough.", "The remaining notes are on the crystal's structure and ground state.", "Learned potentials relaxed some other structures of this formula and put them higher, and DFT didn't calculate them, so one may still be lower."]}, "run_times": {"this_property": ["r²SCAN DFPT Γ-point phonons, permittivity and Born charges with their ground state (56 atoms, 32 k-points, further k-points of its own for the field's response): 8.3 min on 16 vCPUs (Intel Xeon).", "r²SCAN single point with Berry-phase polarisation, 2 runs (56 atoms, 50 k-points): 43 to 50 s each on 4 vCPUs (Intel Xeon).", "r²SCAN single point with Berry-phase polarisation, 3 runs (56 atoms, 50 k-points): 32 to 42 s each on 16 vCPUs (Intel Xeon), summing to 1.8 min.", "Together these used 2.8 vCPU-hours."]}}